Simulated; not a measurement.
{"formula": "Rb2ZrF6", "space_group": "P-3m1", "property": "the electronic and static permittivities, Born charges and optical vibrations at Γ", "method": {"name": "the dielectric response, starting from the crystal as relaxed in r²SCAN+D4", "program": "our DFT code", "run_in": "r²SCAN+D4", "as_run": ["Our DFT code calculated the response to a field by perturbation theory in r²SCAN, and the vibrations at Γ from displacements in r²SCAN+D4, for the relaxed crystal."], "by_quantity": ["birefringence: r²SCAN, of the electrons alone, at long wavelengths; in size", "electronic permittivity: r²SCAN", "refractive index: r²SCAN, of the electrons alone, at long wavelengths"], "in_general": "Perturbation theory gives the electronic permittivity and, except in most magnets, the Born charges. Where it can't take the ground state's functional, another stands in. Harmonic vibrations give the ions' part. Against measurements, r²SCAN's electronic permittivity was typically 5% off (HSE06's 2%), at worst 31% high or 66% low, and the top frequency 3%. Across 120 crystals, r²SCAN's static permittivity was typically 4% off below 20, and 21% above. Our DFT code gives the electrons' response and force constants. A repeat uses VASP. Our own scripts take slopes where runs give only forces or Berry phases, impose symmetry and sum rules, find the modes, and apply Gonze and Lee's formulas."}, "notes": ["Our DFT code calculated the response to a field by perturbation theory in r²SCAN, and the vibrations at Γ from displacements in r²SCAN+D4, for the relaxed crystal."], "values": {"electronic_permittivity": "2.17 (in r²SCAN)", "static_permittivity": 7.7, "refractive_index": "1.472 (in r²SCAN)", "birefringence": "0.019 (in r²SCAN)", "lowest_optical_vibration_at_Γ_in_cm⁻¹": 45, "highest_vibration_at_Γ_without_the_longitudinal_shift_in_cm⁻¹": 579, "highest_vibration_at_Γ_with_the_longitudinal_shift_in_cm⁻¹": 585}, "structure": {"cell": {"a": 6.107, "c": 4.748}, "sites": [["Rb", "2d", "1/3", "2/3", 0.3012], ["Zr", "1a", 0, 0, 0], ["F", "6i", 0.1596, 0.8404, 0.7686]], "relaxed_in": "r²SCAN+D4", "starting_structure": "a measured one from the Crystallography Open Database"}, "notes_on_the_results": {"notes": ["Electronic permittivity ε∞, with the ions held: 2.18 in the plane of a and b and 2.13 along c, with a mean of 2.17. Well below the gap and above the vibrations, the mean gives a refractive index of 1.472, and the birefringence is 0.019, with the lower index for a field along c.", "Born charges in e, as means over directions: Rb +1.27, Zr +4.36, F −1.15 (principal values −1.85, −0.82 and −0.78).", "Static permittivity, with the ions free and the cell held: 7.72 in the plane of a and b and 7.62 along c, with a mean of 7.69. Of the 5.52 that the ions add to the mean, 2.81 comes from the vibration at 92 cm⁻¹ (kinetic energy 53% Rb, 35% F and 12% Zr), 1.07 from that at 89 cm⁻¹ (54% Rb, 28% F and 18% Zr) and 0.55 from that at 161 cm⁻¹ (65% F and 35% Zr). The polar vibrations' mean frequency, weighted by what each adds and taken over inverse squares, is 105 cm⁻¹.", "Optical vibrations at Γ, without the longitudinal shift, in cm⁻¹: 45, 75, 78 (×2), 88 (×2), 89*, 92* (×2), 145* (×2), 151, 161*, 216* (×2), 230 (×2), 249, 465 (×2), 491*, 501* (×2), 579. Those marked * are infrared-active. The lowest one's kinetic energy is 100% F, and the highest one's 100% F. With the field that a long polar wave brings, the highest frequency in any direction is 585 cm⁻¹, and that vibration's kinetic energy is 68% F and 32% Zr."]}, "run_times": {"this_calculation": ["Our DFT code, r²SCAN+D4 finite-difference Γ-point phonons with their ground state (9 atoms, 80 k-points): 30 s on 16 vCPUs (AMD EPYC).", "Our DFT code, r²SCAN DFPT permittivity and Born charges with their ground state (9 atoms, 80 k-points): 65 s on 4 vCPUs (Intel Xeon).", "Together these used 12 vCPU-minutes."]}}